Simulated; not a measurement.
{"fragment": "AlH(CH3)Cl", "formula": "AlCH4Cl", "face": "θ-CuAl₂(101)", "about": "Part of a network of reactions for the thermal atomic layer deposition of CuAl2 on itself. The slab was cut from the crystal at rev-vdW-DF2's lattice (a = 6.044, c = 4.870 Å), and is 6.3 Å thick, with its lowest 42% of atoms held and Al and Cu outermost. In rev-vdW-DF2 its surface energy is 20% above that of the lowest face that was tried, (001), at chemical potentials midway between those of the film's equilibria with its two neighbouring solids. In rev-vdW-DF2's tests of this slab with Cl, CO and an adatom, a finer k-mesh than the energies' moved an energy of adsorption by up to 0.03 eV (2.5%), a wider cell (where the site was the same) by 0.01 eV (1.1%), and more held layers by 0.11 eV (10.4%), where the percentages are of those energies' mean size. By rev-vdW-DF2's static energies this ending would take up more Al even at the film's Al-poor limit, so a lone fragment here binds to a face that would probably be partly covered. The film is taken to be this form of the crystal, though it may grow in another, or be amorphous.", "method": "Plane-wave PAW DFT. rev-vdW-DF2 made the structures and vibrations, from starts that learned potentials proposed, and r²SCAN+rVV10, optB88-vdW and RPBE are single points on those structures. optB88-vdW is close kin to rev-vdW-DF2, so their agreement shows little, and RPBE has no dispersion, so it binds large fragments too weakly. A star marks what is adsorbed. Each fragment is alone in its cell on a clean face, where a film that grows is crowded and rough. Energies are electronic, with no zero-point energy unless they say so. The slab is Al48Cu24, with its lowest 30 atoms held, in a cell of 1.41 nm² by 25 Å, with a dipole correction. Its k-mesh is 2×2 shifted for structures and 3×3 shifted for energies, which are extrapolated from a Gaussian smearing of 0.2 eV. Each energy had a search for lower electronic states. rev-vdW-DF2's also tested for a magnet, and the other methods have spin only where it found one. Free molecules and solids were relaxed in rev-vdW-DF2 too, in cells and meshes of their own, and each method has one cutoff for them and the slab. Atoms count as bonded within 1.22 times the sum of their covalent radii plus 0.1 Å, and hollows of different stacking aren't told apart. Wavenumbers are with the slab held still, so by the reduced mass the stretch of a bond to one of its atoms is too low, by up to about half where that atom is much the lighter.", "search": "The learned potential PET-MAD relaxed 112 starts, which were made by docking it at random sites. It then tried 64 changes to the lowest. Another learned potential relaxed 144 more starts. DFT relaxed 5 of the proposed structures.", "known_errors": ["Against 9 binding energies of H, O and small molecules on Ru, Rh and Ir, derived from measurements, the mean absolute error was 0.33 eV (29% of the mean size) in rev-vdW-DF2, 0.49 (43%) in r²SCAN+rVV10, 0.33 (29%) in optB88-vdW and 0.29 (25%) in RPBE. In rev-vdW-DF2, all of them were too strong. RPBE's error is mostly that of NH₃ and two alkanes, which it binds too weakly or not at all. In rev-vdW-DF2, 7 differences between them of over 0.2 eV (0.61 on average) were 25% off, and 100% had the right sign. So rev-vdW-DF2 missed our pass mark (0.2 eV and 25%, with differences under 50% off and 85% right in sign). Trends between faces are barely tested. No measured case had a halogen, a precursor or a large ligand, or was on Mo or a compound.", "In all 26 whole reactions that were checked against tabulated enthalpies (of metal halides, carbonyls and RuO₄), all four methods put the way from the gaseous precursor to the film too far uphill, by a mean 1.6 to 1.9 eV a molecule (47% to 57% of the mean size). Their spread doesn't show this error, and how it's shared among the steps is unknown.", "A random 75 early fragments were searched again, about three times as hard and from another seed. In rev-vdW-DF2 that found a state over 0.1 eV lower (3% of a mean formation energy) in 6 of them, by at most 0.8 eV. The larger ones among them had had about 50 to 65 starts on PET-MAD, where later ones have 112."], "first_starts_that_became_something_else_on_PET-MAD": {"Al(CH3)Cl* + H*": 22, "AlH(CH3)* + Cl*": 5, "AlHCl* + CH3*": 2, "AlH* + CH3* + Cl*": 1}, "adsorption_energy_eV": {"reaction": "AlH(CH3)Cl(g) → AlH(CH3)Cl*", "rev-vdW-DF2": -1.46, "r²SCAN+rVV10": -1.64, "optB88-vdW": -1.46, "RPBE": -0.78, "range": "0.86 eV, 64% of their mean size (0.18 eV without RPBE)", "signs": "agree"}, "formation_energy_eV": {"reaction": "Al(solid) + CH4(g) + HCl(g) → AlH(CH3)Cl* + 0.5 H2(g)", "rev-vdW-DF2": -1.49, "r²SCAN+rVV10": -1.59, "optB88-vdW": -1.7, "RPBE": -0.77, "range": "0.93 eV, 67% of their mean size (0.21 eV without RPBE)", "signs": "agree"}, "desorption": {"about": "Whole, by detailed balance with an ideal gas, assuming that every collision sticks with no barrier, on 15 sites a nm². It may react sooner. The adsorbate's atoms vibrate harmonically on a rigid slab, with imaginary modes and those under 50 cm⁻¹ raised to that, which understates the entropy of what is loosely bound.", "°C": [200, 300, 400], "rev-vdW-DF2_zero_point_change_on_adsorbing_eV": 0.04, "free_energy_of_adsorption_at_10_Pa_eV": {"rev-vdW-DF2": [-0.12, 0.14, 0.41], "r²SCAN+rVV10": [-0.3, -0.04, 0.23], "optB88-vdW": [-0.12, 0.15, 0.41], "RPBE": [0.55, 0.82, 1.08]}, "log10_rate_constant_per_s": {"rev-vdW-DF2": [2.7, 5.2, 6.9], "r²SCAN+rVV10": [0.7, 3.6, 5.6], "optB88-vdW": [2.7, 5.2, 7.0], "RPBE": [9.9, 11.1, 12.0], "range": [9.2, 7.5, 6.4], "range_without_RPBE": [2.0, 1.6, 1.4]}}, "in_rev-vdW-DF2": {"bonded": "Al to 1 Al and 1 Cu; Cl to 1 Al; H to 1 Al", "bonds_to_the_slab_Å": {"Al1–Cu(s)": [2.42], "Al1–Al(s)": [2.78], "Cl6–Al(s)": [2.44], "H7–Al(s)": [1.76]}, "own_bonds_Å": {"Al1–C2": 1.96, "C2–H3": 1.1, "C2–H4": 1.1, "C2–H5": 1.1, "Al1–Cl6": 2.32, "Al1–H7": 1.75}, "bader_charge_e": -0.36, "bader_charges_e": {"Al1": 2.04, "C2": -0.71, "H3": 0.01, "H4": 0.01, "H5": 0.0, "Cl6": -0.88, "H7": -0.84}, "work_function_eV": {"clean": 4.6, "with_it": 4.59}, "d_band_centre_of_the_bonded_atoms_when_clean_eV": -3.3, "largest_move_of_a_slab_atom_Å": 0.22, "wavenumbers_cm-1": "59 69 79 89 111 153 173 212 302 590 627 656 663 1167 1171 1315 1395 1401 2935 3014 3020", "poses_and_their_eV_above_it_on_the_structures_mesh": [["Al to 2 Al and 1 Cu; Cl to 1 Al; H to 1 Al", -0.01], ["Al to 1 Al and 1 Cu; Cl to 1 Al; H to 1 Al", 0.0], ["Al to 1 Al and 1 Cu; H to 1 Al", 0.07], ["Al to 1 Al and 1 Cu; Cl to 1 Al; H to 1 Al", 0.12]], "structure_Å": "Al1 0.00 0.00 1.74; C2 0.81 0.15 3.52; H3 0.73 1.18 3.89; H4 0.31 -0.52 4.24; H5 1.88 -0.12 3.48; Cl6 -2.30 0.08 2.06; H7 -0.20 -1.66 1.24; Al(s) 0.00 -1.63 -0.51; Cu(s) 1.02 0.79 -0.31; Al(s) -3.28 -0.87 0.04"}, "run_times": ["a search for a fragment's poses with the learned potential PET-MAD (79 atoms): 561 s on 16 vCPUs (AMD EPYC).", "relaxations with a learned potential, and not DFT (79 atoms): 8 s on one shared H100.", "rev-vdW-DF2 relaxation of a slab, 6 runs (72 to 79 atoms): 53 to 299 s each on 16 vCPUs (AMD EPYC, Intel Xeon).", "rev-vdW-DF2 single point on a slab, with a search for lower electronic states, 4 runs (72 to 79 atoms): 18 to 295 s each on 16 vCPUs (AMD EPYC, Intel Xeon).", "r²SCAN+rVV10 single point on a slab, with a search for lower electronic states, 2 runs (72 to 79 atoms): 155 to 322 s each on 16 vCPUs (AMD EPYC, Intel Xeon).", "optB88-vdW single point on a slab, with a search for lower electronic states, 2 runs (72 to 79 atoms): 32 to 154 s each on 16 vCPUs (Intel Xeon).", "RPBE single point on a slab, with a search for lower electronic states, 2 runs (72 to 79 atoms): 27 to 68 s each on 16 vCPUs (AMD EPYC, Intel Xeon).", "rev-vdW-DF2 force constants of an adsorbate by finite differences in the DFT code, 2 runs (79 atoms): 323 to 618 s each on 16 vCPUs (AMD EPYC, Intel Xeon)."]}